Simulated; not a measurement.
{"formula": "ZnRuTaO6", "space_group": "P4_2nm", "property": "band gap and magnetic moments under pressure", "method": {"name": "r²SCAN, from cells of slightly less and more volume with the shape and atoms relaxed, at 0 K", "program": "dft", "known_error": "In our tests of r²SCAN on nine mostly stiff crystals without moments, the gap's dE/d ln V was on average 1.0 eV from the measured one and its dE/dP 7 meV per GPa, though a soft crystal's error per GPa can be many times that, and those tests say nothing of a magnet's slopes."}, "notes": ["The slopes leave out spin–orbit coupling, which can change them.", "The remaining notes are on the crystal's structure and ground state.", "The magnetic orders were compared without spin–orbit coupling, which is strong on Ru, and can change which is lowest.", "r²SCAN can choose the wrong magnetic order, or give one to a crystal that really has none."], "caution": "The crystal's structure or ground state is in some doubt; see the notes after the results.", "values": {"gap_slope_with_pressure_meV_per_GPa": -10.2, "gap_slope_with_log_volume_eV": 2.09, "least_direct_gap_slope_with_log_volume_eV": 1.55, "log_moment_slope_with_log_volume": 0.16, "hydrostatic_bulk_modulus_GPa": 205}, "structure": {"cell": {"a": 4.683, "c": 9.098}, "sites": [["Zn", "2a", 0, 0, 0], ["Ru", "2a", 0, 0, 0.3326], ["Ta", "2a", 0, 0, 0.6694], ["O", "4c", 0.189, 0.189, 0.4976], ["O", "4c", 0.2, 0.2, 0.1774], ["O", "4c", 0.2069, 0.2069, 0.8237]], "relaxed_in": "r²SCAN", "starting_structure": "a calculated one from the Alexandria database"}, "ground_state": {"method": "r²SCAN", "program": "dft", "energy_above_hull_meV_per_atom": 33, "band_gap_eV": 0.87, "band_gap_with_spin_orbit_eV": 0.85, "magnetic_order": "antiferromagnetic"}, "notes_on_the_results": {"notes": ["With 2% less and more volume (steps of 0.02 in ln V), and the shape and atoms relaxed, in the same magnetic order, the pressure changes by +4.28 and −3.90 GPa, which is a bulk modulus of 205 GPa. Each 1% of volume changes a by 0.40% and c by 0.20%.", "The r²SCAN gap changes by −44 meV when squeezed and by +40 meV when stretched, so dE/d ln V is 2.09 eV and dE/dP is −10.2 meV per GPa.", "The least direct gap changes by −34 meV when squeezed and by +28 meV when stretched, so its dE/d ln V is 1.55 eV and its dE/dP is −7.6 meV per GPa.", "The integral of the spin density's size, which is 0.32 μB per atom, changes by −0.32% when squeezed and by +0.32% when stretched, so d ln m/d ln V is 0.16.", "The remaining notes are on the crystal's structure and ground state.", "Without a U, the gap in r²SCAN of a compound with moments on an open d shell can be several times too narrow."]}, "run_times": {"this_property": ["r²SCAN relaxation in a fixed cell, 5 runs (36 atoms, 100 k-points, spin-polarised): from 50 s (4 steps) to 1.9 min (5 steps) on 16 vCPUs (AMD EPYC), summing to 6.2 min.", "r²SCAN single point with band energies, 3 runs (36 atoms, 100 k-points, bands at 33 k-points, spin-polarised): 38 to 52 s each on 16 vCPUs (AMD EPYC), summing to 2.1 min.", "Together these used 2.2 vCPU-hours."]}}